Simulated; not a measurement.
{"formula": "CoCuP", "space_group": "P4/nmm", "property": "Bader charges", "method": {"name": "r²SCAN, with Bader's analysis of the density", "program": "our DFT code", "known_error": "In our tests on over 100 crystals, our DFT code's and VASP's mean charges of an element differed by 0.01 e in the median, and by about 0.3 e at most, in perchlorates, where our DFT code's match a calculation with all the electrons."}, "notes": ["A Bader charge is not an oxidation state: in a salt it's usually smaller, and in an alloy it also counts how the atoms share the space.", "Our own script averages the atoms' charges, and gives any maximum of the density on a bond between two like atoms of a non-metal or metalloid to those atoms.", "Electrons between the atoms, as in an electride, count as an atom's unless the density has a maximum there.", "The remaining notes are on the crystal's structure and ground state.", "r²SCAN puts the magnetic metals Cr, Fe and Co too low in energy beside many of their compounds, so one that has been made can seem unstable, most of all where that element is among its competing phases."], "caution": "The crystal's structure or ground state is in some doubt; see the notes after the results.", "structure": {"origin_choice": 2, "cell": {"a": 3.599, "c": 5.463}, "sites": [["Co", "2a", 0.75, 0.25, 0], ["Cu", "2c", 0.25, 0.25, 0.3481], ["P", "2c", 0.25, 0.25, 0.7608]], "relaxed_in": "r²SCAN", "starting_structure": "a guess, made by putting other elements into a known structure and scaling its cell"}, "values": {"mean_charges_e": {"Co": 0.13, "Cu": 0.38, "P": -0.52}, "mean_basin_volumes_Å3": {"Co": 9.6, "Cu": 11.2, "P": 14.5}}, "ground_state": {"method": "r²SCAN", "program": "our DFT code", "energy_above_hull_meV_per_atom": 76, "magnetic_order": "ferromagnetic"}, "notes_on_the_results": {"notes": ["The remaining notes are on the crystal's structure and ground state.", "DFT often gives a metal weak moments that the real one lacks, so this one's may not be real."]}, "run_times": {"this_property": ["Our DFT code, r²SCAN single point with Bader charges (6 atoms, 1,536 k-points, spin-polarised): 69 s on 4 vCPUs (AMD EPYC)."]}}